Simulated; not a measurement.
{"formula": "AgCdScCl6", "space_group": "P-31c", "property": "spin–orbit splittings at the band edges", "method": {"name": "r²SCAN with spin–orbit coupling", "program": "dft", "known_error": "In our tests on 11 semiconductors with no atom heavier than tellurium, r²SCAN's split-off energies were typically 5% under the measured ones (in Carrier and Wei, arXiv:cond-mat/0403409), while its gaps are usually too narrow, and its spin splittings have had only one test against measurement (Sakano et al., arXiv:1205.3005)."}, "notes": ["The bands, and so the gap, were made self-consistent with spin–orbit coupling, with no atom moved.", "The crystal has an inversion, which with time reversal keeps every level twofold, so no band's spins are split.", "Coordinates of k are in the reciprocal axes of the conventional cell.", "The remaining notes are on the crystal's structure and ground state.", "r²SCAN+rVV10 puts Cu's and Ag's filled d levels too high, so such a compound's gap is typically 1 to 2 eV too narrow, and can close."], "values": {"r²SCAN_gap_without_the_coupling_eV": 3.13, "r²SCAN_gap_with_the_coupling_eV": 3.11, "valence_top_at": "M", "conduction_bottom_at": "near k = (0.33, 0.33, 0.42)", "valence_spin_splitting_meV": 0, "valence_spin_splitting_coefficient_α_eV_Å": 0, "conduction_spin_splitting_meV": 0, "conduction_spin_splitting_coefficient_α_eV_Å": 0}, "structure": {"cell": {"a": 6.504, "c": 11.801}, "sites": [["Ag", "2b", 0, 0, 0], ["Cd", "2c", "1/3", "2/3", 0.25], ["Sc", "2d", "2/3", "1/3", 0.25], ["Cl", "12i", 0.0153, 0.3584, 0.628]], "relaxed_in": "r²SCAN+rVV10", "starting_structure": "a calculated one from the Alexandria database"}, "ground_state": {"method": "r²SCAN+rVV10", "program": "dft", "energy_above_hull_meV_per_atom": 12, "magnetic_order": "none"}, "notes_on_the_results": {"notes": ["Without the coupling, neither edge is a threefold level that lies clear of the other bands, so no split-off energy is given."]}, "run_times": {"this_property": ["r²SCAN single point, 2 runs (18 atoms): 8 s (32 k-points) and 29 s (144 k-points) on 4 vCPUs.", "r²SCAN single point with band energies, 3 runs (18 atoms, 32 k-points): from 7 s (bands at 30 k-points) to 17 s (bands at 31 k-points) on 16 vCPUs, summing to 34 s.", "r²SCAN single point with band energies (18 atoms, 32 k-points, bands at 15 k-points): 14 s on 4 vCPUs (Intel Xeon).", "r²SCAN+SOC single point with band energies (18 atoms, 32 k-points, with a search for the band edges over many further k-points): 9 s on 16 vCPUs (AMD EPYC).", "Together these used 15 vCPU-minutes."]}}